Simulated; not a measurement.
{"formula": "AgGa", "space_group": "Pnma", "property": "plasma frequency and Fermi velocity", "method": {"name": "r²SCAN", "program": "The DFT code and BoltzTraP2 26.3.1", "known_error": "In our tests on 28 metals, its plasma frequencies missed the measured ones by 13% in the median and were mostly too high, most of all in the magnets Fe and FeSn, at 1.7 and 2.6 times the measured."}, "notes": ["BoltzTraP2 interpolated the bands from 2837 irreducible k-points. The sums over the Fermi surface are at 300 K, without spin–orbit coupling. The plasma frequency is Drude's, unscreened. All electrons are taken to have one mean free path λ, which isn't calculated. Correlations that make electrons heavier are left out."], "values": {"plasma_frequency_eV": 5.88, "rms_fermi_velocity_1e5_m_per_s": 10.2, "resistivity_times_mean_free_path_1e-16_ohm_m2": 15.3, "lowest_plasma_frequency_eV": 4.53, "highest_plasma_frequency_eV": 7.27, "resistivity_times_mean_free_path_along_best_axis_1e-16_ohm_m2": 10.5, "resistivity_times_mean_free_path_along_worst_axis_1e-16_ohm_m2": 23.8}, "structure": {"cell": {"a": 6.555, "b": 3.063, "c": 6.954}, "sites": [["Ag", "4c", 0.0113, 0.25, 0.1773], ["Ga", "4c", 0.1694, 0.25, 0.5445]], "relaxed_in": "r²SCAN", "starting_structure": "a calculated one from the Open Quantum Materials Database"}, "ground_state": {"method": "r²SCAN", "program": "dft", "energy_above_hull_meV_per_atom": 27, "magnetic_order": "none"}, "notes_on_the_results": {"notes": ["The plasma frequency is 7.27 eV along a, 5.50 along b and 4.53 along c, with a root mean square of 5.88. On their own k-mesh, these sums have 0.22 states per eV and atom at the Fermi level.", "The resistivity times λ is 10.5 × 10⁻¹⁶ Ω m² along a, 16.8 along b and 23.8 along c, with a harmonic mean of 15.3.", "The remaining notes are on the crystal's structure and ground state.", "The crystal's relaxation began in space group P2_1/m with 8 atoms in the primitive cell, and ended within 0.03 Å of the higher symmetry of space group Pnma."]}, "run_times": {"this_property": ["r²SCAN single point with band energies, 9 runs (8 atoms, 288 k-points): from 8 s (bands at 154 k-points) to 18 s (bands at 1,024 k-points) on 16 vCPUs (AMD EPYC), summing to 2.0 min.", "BoltzTraP2, band interpolation and Boltzmann transport, 4 runs (8 atoms): from 11 s (4 bands, 390 irreducible k-points) to 56 s (4 bands, 2,837 irreducible k-points) on 4 vCPUs (AMD EPYC), summing to 96 s.", "Together these used 38 vCPU-minutes."]}}